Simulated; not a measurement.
{"formula": "KTl2AlF6", "space_group": "Fm-3m", "property": "Bader charges", "method": {"name": "r²SCAN, with Bader's analysis of the density", "program": "our DFT code", "known_error": "In our tests on over 100 crystals, our DFT code's and VASP's mean charges of an element differed by 0.01 e in the median, and by about 0.3 e at most, in perchlorates, where our DFT code's match a calculation with all the electrons."}, "notes": ["A Bader charge is not an oxidation state: in a salt it's usually smaller, and in an alloy it also counts how the atoms share the space.", "Our own script averages the atoms' charges, and gives any maximum of the density on a bond between two like atoms of a non-metal or metalloid to those atoms.", "The values leave out spin–orbit coupling.", "The remaining notes are on the crystal's structure and ground state.", "Without spin–orbit coupling, the gap in r²SCAN of a halide of Tl or Pb is typically about 10% too narrow.", "With spin–orbit coupling a gap in r²SCAN is usually too narrow, so it needn't be nearer the real one than the gap without."], "values": {"mean_charges_e": {"K": 0.88, "Tl": 0.89, "Al": 2.63, "F": -0.88}, "mean_basin_volumes_Å3": {"K": 16.8, "Tl": 28.5, "Al": 3.0, "F": 14.2}}, "structure": {"cell": {"a": 8.656}, "sites": [["K", "4a", 0, 0, 0], ["Tl", "8c", 0.25, 0.25, 0.25], ["Al", "4b", 0.5, 0.5, 0.5], ["F", "24e", 0.2905, 0, 0]], "relaxed_in": "r²SCAN", "starting_structure": "a calculated one from the Open Quantum Materials Database"}, "ground_state": {"method": "r²SCAN", "program": "our DFT code", "energy_above_hull_meV_per_atom": 0, "magnetic_order": "none"}, "run_times": {"this_property": ["Our DFT code, r²SCAN single point with Bader charges (10 atoms, 6×6×6 k-mesh): 8 s on 4 vCPUs (Intel Xeon)."]}}